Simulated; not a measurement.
{"formula": "C6H15N3OP2", "space_group": "P-3", "property": "orbital make-up of the electronic states", "method": {"name": "r²SCAN+rVV10, with Löwdin's projections of the states", "program": "our DFT code", "known_error": "In our tests on 61 crystals, our DFT code and VASP agreed within 0.05 eV on a centre and 1 point on a share nine times in ten, but another choice of orbitals often changes a share by 10 to 60% of itself, and typically moves a centre by 0.1 eV, or by 0.3 for an early metal's d and 0.7 for a metal's p."}, "notes": ["Our DFT code projects the states on free atoms' orbitals, made orthogonal by Löwdin's method, and our own script averages over energy, so counts and shares are approximate.", "A shell's centre is the mean energy of the middle 80% of its filled states, over all its element's atoms, and its marks are the means around their 10% and 90% points. Its count includes its share of the bonds, so a formally empty shell has one too.", "Energies are from the valence-band top, and states are counted down to −12 eV. A shell may have gaps between its marks, so its centre is a mean and needn't be a level. Weight in a distant band can pull a mark far out, and the centre too.", "The shares of the highest filled and the lowest empty state are means over any states that are degenerate with them. Those within 0.3 eV can differ, since a flatter band nearby can outweigh that state.", "The rest of the states lies in shells that aren't named, such as most elements' outer s, or in no orbital, as between the atoms.", "The remaining notes are on the crystal's structure and ground state.", "In a crystal of molecules, the gap in r²SCAN+rVV10 was typically 35 to 45% narrower than by G₀W₀ in our tests."], "caution": "Some of these results are doubtful; see the notes after them.", "structure": {"cell": {"a": 7.188, "c": 10.437}, "sites": [["C", "6g", 0.0369, 0.327, 0.1604], ["C", "6g", 0.2068, 0.8022, 0.6528], ["H", "6g", 0.0381, 0.356, 0.0576], ["H", "6g", 0.0489, 0.739, 0.6074], ["H", "6g", 0.0244, 0.3266, 0.6337], ["H", "6g", 0.0897, 0.2099, 0.1749], ["H", "6g", 0.1539, 0.4778, 0.2065], ["P", "2d", "1/3", "2/3", 0.5752], ["P", "2d", "1/3", "2/3", 0.8651], ["O", "2d", "1/3", "2/3", 0.432], ["N", "6g", 0.1801, 0.7546, 0.7905]], "relaxed_in": "r²SCAN+rVV10", "starting_structure": "a measured one from the Crystallography Open Database"}, "values": {"filled_shells": {"C 2p": {"electrons_per_atom": 3.2, "centre_eV": -5.73, "lower_mark_eV": -8.6, "upper_mark_eV": -3.2}, "H 1s": {"electrons_per_atom": 0.7, "centre_eV": -5.73, "lower_mark_eV": -10.0, "upper_mark_eV": -2.5}, "P 3p": {"electrons_per_atom": 2.0, "centre_eV": -4.51, "lower_mark_eV": -9.3, "upper_mark_eV": -1.1}, "O 2p": {"electrons_per_atom": 5.0, "centre_eV": -3.33, "lower_mark_eV": -5.7, "upper_mark_eV": -1.8}, "N 2p": {"electrons_per_atom": 3.6, "centre_eV": -4.16, "lower_mark_eV": -8.5, "upper_mark_eV": -0.3}}, "shares_within_0.3_eV_of_the_valence_band_top_percent": {"N 2p": 57, "H 1s": 11, "P 3p": 9, "C 2p": 6, "O 2p": 2, "the rest": 15}, "shares_within_0.3_eV_of_the_conduction_band_bottom_percent": {"P 3p": 28, "H 1s": 14, "C 2p": 13, "N 2p": 6, "O 2p": 3, "the rest": 36}, "shares_of_the_highest_filled_state_percent": {"N 2p": 58, "H 1s": 11, "P 3p": 9, "C 2p": 6, "O 2p": 2, "the rest": 15}, "shares_of_the_lowest_empty_state_percent": {"P 3p": 24, "H 1s": 22, "C 2p": 16, "N 2p": 5, "O 2p": 3, "the rest": 31}}, "ground_state": {"method": "r²SCAN+rVV10", "program": "our DFT code", "energy_above_hull_meV_per_atom": 193, "magnetic_order": "none"}, "notes_on_the_results": {"notes": ["What a shell has below the lowest energy that is counted, as in the 2s bands of N, O and F, is left out, so its count can be short. That limit may run through a band here, so the marks and centres of H 1s may depend on it.", "The remaining notes are on the crystal's structure and ground state.", "Its volume ends 7% smaller than in the measured structure from which it began. The calculation leaves out thermal and zero-point expansion."]}, "run_times": {"this_property": ["Our DFT code, r²SCAN+rVV10 single point with density of states (54 atoms, 48 k-points, 486-point k-mesh for the density of states): 43 s on 16 vCPUs (AMD EPYC)."]}}